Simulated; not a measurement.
{"formula": "C6H10CdCl4N2", "space_group": "P2_1/c", "property": "spin–orbit splittings at the band edges", "method": {"name": "r²SCAN with spin–orbit coupling", "program": "dft", "known_error": "In our tests on 11 semiconductors with no atom heavier than tellurium, r²SCAN's split-off energies were typically 5% under the measured ones (in Carrier and Wei, arXiv:cond-mat/0403409), while its gaps are usually too narrow, and its spin splittings have had only one test against measurement (Sakano et al., arXiv:1205.3005)."}, "notes": ["The bands, and so the gap, were made self-consistent with spin–orbit coupling, with no atom moved.", "The crystal has an inversion, which with time reversal keeps every level twofold, so no band's spins are split.", "The remaining notes are on the crystal's structure and ground state.", "The gap in r²SCAN+rVV10 is typically 20 to 30% too narrow, by our tests."], "values": {"r²SCAN_gap_without_the_coupling_eV": 4.2, "r²SCAN_gap_with_the_coupling_eV": 4.2, "valence_top_at": "Γ", "conduction_bottom_at": "Γ", "valence_spin_splitting_meV": 0, "valence_spin_splitting_coefficient_α_eV_Å": 0, "conduction_spin_splitting_meV": 0, "conduction_spin_splitting_coefficient_α_eV_Å": 0}, "structure": {"cell": {"a": 10.398, "b": 7.354, "c": 7.246, "beta": 94.05}, "sites": [["N", "4e", 0.2376, 0.0348, 0.5696], ["H", "4e", 0.177, 0.552, 0.9916], ["H", "4e", 0.2102, 0.1682, 0.5386], ["H", "4e", 0.2235, 0.0182, 0.7095], ["H", "4e", 0.3356, 0.6892, 0.8257], ["H", "4e", 0.4327, 0.2156, 0.7382], ["Cd", "2a", 0, 0, 0], ["C", "4e", 0.3731, 0.0134, 0.5354], ["C", "4e", 0.4081, 0.6079, 0.9016], ["C", "4e", 0.4629, 0.1216, 0.6346], ["Cl", "4e", 0.0356, 0.6979, 0.8066], ["Cl", "4e", 0.2436, 0.0457, 1.0045]], "relaxed_in": "r²SCAN+rVV10", "starting_structure": "a measured one from the Crystallography Open Database"}, "ground_state": {"method": "r²SCAN+rVV10", "program": "dft", "energy_above_hull_meV_per_atom": 124, "magnetic_order": "none"}, "notes_on_the_results": {"notes": ["Without the coupling, neither edge is a threefold level that lies clear of the other bands, so no split-off energy is given."]}, "run_times": {"this_property": ["r²SCAN single point, 2 runs (46 atoms): 9 s (24 k-points) and 15 s (72 k-points) on 16 vCPUs.", "r²SCAN single point with band energies, 2 runs (46 atoms, 24 k-points): 11 s (bands at 20 k-points) and 16 s (bands at 53 k-points) on 16 vCPUs (AMD EPYC).", "r²SCAN+SOC single point with band energies (46 atoms, 24 k-points, with a search for the band edges over many further k-points): 39 s on 16 vCPUs (AMD EPYC).", "Together these used 24 vCPU-minutes."]}}